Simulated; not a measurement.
{"property": "binding energies and charge levels of a defect pair", "host": "silicon", "formula": "Si", "space_group": "Fd-3m", "defect": "P on a site of Si next to an interstitial C", "symbol": "P_Si–C_i", "method": "The defects' values and the gaps are calculated by DFT, and not measured. The main ones are the hybrid HSE06's, with r²SCAN's beside them where those were obtained. The program is the DFT code, a plane-wave PAW code, at 420 eV, with one mean-value k-point in each supercell. In every functional the cell is held at r²SCAN's lattice, and the host's sites and the distances between them are r²SCAN's. At each charge r²SCAN relaxed many starts in the small cell (sites, bonds made or broken, spins and random moves), and the best of those in the main cell. HSE06 then relaxed the best few at the charges that might be stable, with further starts where a carrier might settle on one atom. In the main cell the lowest states' energies add r²SCAN's change from that k-point to a 2×2×2 mesh. Charged cells have Kumagai and Oba's correction (Phys. Rev. B 89, 195205), by our own code, with the static permittivity. Band edges are the perfect crystal's in the same functional, a hybrid's from a coarse mesh plus r²SCAN's change to a fine one, and they aren't shifted to the measured gap. As a check of the size, r²SCAN's lowest structures were relaxed again in the large cell. There is no spin–orbit coupling, dispersion term or vibrational energy. Each run's spin is collinear and fixed. Open shells with no net spin were tried only on dangling bonds in a covalent crystal, or where some moments had turned over by themselves. Holes on separate anions were mostly tried only with parallel spins, so their net spin is undecided.", "known_error": "Against 60 measured levels of pairs, most of them in Si and none a deep one in an oxide, this method's HSE06 missed by 0.09 eV on average and by at most 0.42, so close levels or spins may be in the wrong order, and 14 of the 60 came out metastable or at or beyond a band's edge. Against 18 measured binding energies HSE06 missed by 0.21 eV on average and by at most 0.74, nearly always binding too strongly. Other functionals' values weren't checked against measurements. Levels in wide-gap oxides and nitrides are probably less sure, since they move with the share of exact exchange. The large cell moved about 95% of r²SCAN's levels and bindings by 0.09 eV or less, though it tends to move a layered host's further. Searching 61 defects again, with three times the random moves, found a lower state in HSE06 for 5 of them, by 0.2 to 0.5 eV, and at 7 of 183 stable charges.", "definitions": "The two parts are nearest neighbours of their kinds of site, and an interstitial lies beside its partner or on an atom beside it. A binding energy is the separate parts' energy less the pair's, so it's positive where they attract. At a fixed charge the parts share it in the cheapest way that their counted states allow, which may leave a hole (h⁺) or an electron (e⁻) to the crystal. At a given Fermi level each has its own stable charge, and electrons come and go at that level. A neutral defect is the lowest of its neutral state and its charged ones with their carriers given to the crystal, at the band's edge or self-trapped. Each charge has the lowest sites, shape and spin that were found for it, so a level may join states on unlike sites. Levels are thermodynamic. Stable charges, structures and unlabelled values are HSE06's. A level at or just beyond an edge is of a localised state, and may lie inside the real gap, above all where HSE06's is too narrow. Another functional's values are for the same charges, from its own valence band, and may lie outside its own gap. They're left out where no such state was obtained in it, or its lowest isn't counted. A state isn't counted if a carrier has over 30% of its weight spread on the far half of the atoms, so shallow, hydrogen-like levels are missing, and such a donor or acceptor shows as charged across the gap. Nor is one in which the host breaks down at an extreme charge, by joining its anions with more holes than the parts bring or by further atoms leaving their sites, though most that have a milder charge's shape do count, as do most pairs with v_O at +2. Such states weren't searched in full. A state's energy is its cell's less the perfect cell's, with its electrons exchanged at the valence band's top and no reservoir for its atoms. Its nearest atoms are in Å from its middle. An atom's moment is the spin in its share of the cell, which can be a neighbour's dangling bond's. A small v is a vacancy.", "notes_with_values_in_HSE06_unless_they_name_another_method": [], "band_gap_eV": {"HSE06": 1.14, "r2SCAN": 0.77}, "binding_energies": {"at_fixed_charge": [{"reaction": "P_Si(+1) + C_i(0) → P_Si–C_i(+1)", "binding_eV": {"HSE06": 0.29, "r2SCAN": 0.28, "r2SCAN_in_the_large_cell": 0.27}}, {"reaction": "P_Si(+1) + C_i(-1) → P_Si–C_i(0)", "binding_eV": {"HSE06": 1.04, "r2SCAN": 0.95, "r2SCAN_in_the_large_cell": 0.92}}, {"reaction": "P_Si(+1) + C_i(-1) + e⁻ → P_Si–C_i(-1)", "binding_eV": {"HSE06": 1.47}}], "by_fermi_level_in_HSE06": [{"fermi_level": "the valence band's top", "reaction": "P_Si(+1) + C_i(+1) + e⁻ → P_Si–C_i(+1)", "binding_eV": {"HSE06": -0.04}}, {"fermi_level": "mid-gap", "reaction": "P_Si(+1) + C_i(0) + e⁻ → P_Si–C_i(0)", "binding_eV": {"HSE06": 0.6}}, {"fermi_level": "the conduction band's bottom", "reaction": "P_Si(+1) + C_i(-1) + e⁻ → P_Si–C_i(-1)", "binding_eV": {"HSE06": 1.47}}], "between_neutral_defects_in_HSE06": {"binding_eV": {"HSE06": 1.17}, "with_their_carriers_in_the_crystal": ["P_Si(+1)"]}}, "stable_charges_in_HSE06": [1, 0, -1], "charge_transition_levels": [{"transition": "(+1/0)", "above_valence_band_eV": {"HSE06": 0.26, "r2SCAN": 0.04, "r2SCAN_in_the_large_cell": 0.05}, "below_conduction_band_in_HSE06_eV": 0.88}, {"transition": "(0/-1)", "above_valence_band_eV": {"HSE06": 0.71, "r2SCAN": 0.46, "r2SCAN_in_the_large_cell": 0.45}, "below_conduction_band_in_HSE06_eV": 0.43}], "parts_alone": {"P_Si": {"stable_charges_in_HSE06": [1], "charge_transition_levels": []}, "C_i": {"stable_charges_in_HSE06": [1, 0, -1], "charge_transition_levels": [{"transition": "(+1/0)", "above_valence_band_eV": {"HSE06": 0.33, "r2SCAN": 0.13, "r2SCAN_in_the_large_cell": 0.12}, "below_conduction_band_in_HSE06_eV": 0.82}, {"transition": "(0/-1)", "above_valence_band_eV": {"HSE06": 1.01, "r2SCAN": 0.7, "r2SCAN_in_the_large_cell": 0.69}, "below_conduction_band_in_HSE06_eV": 0.13}]}}, "states": [{"method": "HSE06, with r²SCAN's change to the finer mesh in its energy", "charge": 3, "stable_for_fermi_levels_eV": null, "net_spin_μB": 0, "structure": "One C lies between the sites, with 3 Si at 1.76 to 1.85 Å. One P lies on a 4-fold site of Si, with 4 Si at 2.35 to 2.49 Å. Those two atoms are 3.74 Å apart.", "energy_eV": {"HSE06": -366.898}, "of_which_Kumagai_Oba_correction_eV": 0.855}, {"method": "HSE06, with r²SCAN's change to the finer mesh in its energy", "charge": 2, "stable_for_fermi_levels_eV": null, "net_spin_μB": 1, "structure": "One P lies on a 4-fold site of Si, with 4 Si at 2.31 to 2.35 Å. One C lies between the sites, with 3 Si at 1.77 to 1.86 Å. Those two atoms are 3.24 Å apart. Its largest moments, in μB, are 0.56 on C.", "energy_eV": {"HSE06": -367.821}, "of_which_Kumagai_Oba_correction_eV": 0.445}, {"method": "HSE06, with r²SCAN's change to the finer mesh in its energy", "charge": 1, "stable_for_fermi_levels_eV": [0.0, 0.26], "net_spin_μB": 0, "structure": "One P lies on a 4-fold site of Si, with 4 Si at 2.31 to 2.34 Å. One C lies between the sites, with 3 Si at 1.74 to 1.82 Å. Those two atoms are 3.22 Å apart.", "energy_eV": {"HSE06": -367.925}, "of_which_Kumagai_Oba_correction_eV": 0.122, "nearest_atoms": ["P 1.36 0.00 -0.87", "C -1.36 0.00 0.87", "Si -1.45 0.00 2.61", "Si -0.18 -1.23 0.36", "Si -2.66 1.18 0.36", "Si 2.69 -1.37 -2.18", "Si -0.03 1.35 -2.17", "Si 2.64 1.32 0.57", "Si -1.40 2.74 -0.83", "Si -1.42 -2.78 -0.87"], "next_state_found": {"method": "HSE06", "higher_by_eV": {"HSE06": 0.3}, "net_spin_μB": 2, "structure": "One P lies 0.80 Å from a 4-fold site of Si, with 1 C at 1.73 Å and 3 Si at 2.25 to 2.82 Å. One C lies 0.95 Å from a 4-fold site of Si, with 1 P at 1.73 Å and 2 Si at 1.87 to 1.88 Å. Those two atoms are 1.73 Å apart. Its largest moments, in μB, are 0.60 on C and 0.53 on P."}}, {"method": "HSE06, with r²SCAN's change to the finer mesh in its energy", "charge": 0, "stable_for_fermi_levels_eV": [0.26, 0.71], "net_spin_μB": 1, "structure": "One P lies 0.98 Å from a 4-fold site of Si, with 1 C at 1.77 Å and 3 Si at 2.24 to 2.72 Å. One C lies 0.91 Å from a 4-fold site of Si, with 1 P at 1.77 Å and 2 Si at 1.87 Å. Those two atoms are 1.77 Å apart. Its largest moments, in μB, are 0.60 on C.", "energy_eV": {"HSE06": -367.66}, "of_which_Kumagai_Oba_correction_eV": 0, "nearest_atoms": ["P -0.17 0.19 0.85", "C 0.17 -0.19 -0.85", "Si 1.43 -1.44 -1.43", "Si -1.05 1.02 -1.59", "Si 1.68 1.16 1.67", "Si -1.17 -1.66 1.66", "Si 0.25 2.55 2.89", "Si -2.34 2.33 0.00", "Si -2.56 -0.25 2.89"], "next_state_found": {"method": "HSE06, with r²SCAN's change to the finer mesh in its energy", "higher_by_eV": {"HSE06": 0.24}, "net_spin_μB": 1, "structure": "One P lies 0.72 Å from a 4-fold site of Si, with 1 C at 1.69 Å and 3 Si at 2.24 to 2.83 Å. One C lies 0.98 Å from a 4-fold site of Si, with 1 P at 1.69 Å and 2 Si at 1.83 Å. Those two atoms are 1.69 Å apart. Its largest moments, in μB, are 0.55 on P."}}, {"method": "HSE06, with r²SCAN's change to the finer mesh in its energy", "charge": -1, "stable_for_fermi_levels_eV": [0.71, 1.14], "net_spin_μB": 0, "structure": "One C lies 0.94 Å from a 4-fold site of Si, with 1 P at 1.74 Å and 2 Si at 1.82 Å. One P lies 0.90 Å from a 4-fold site of Si, with 1 C at 1.74 Å and 3 Si at 2.23 to 2.67 Å. Those two atoms are 1.74 Å apart.", "energy_eV": {"HSE06": -366.95}, "of_which_Kumagai_Oba_correction_eV": 0.081, "nearest_atoms": ["C 0.16 -0.17 -0.84", "P -0.16 0.17 0.84", "Si 1.39 -1.39 -1.40", "Si -1.02 1.02 -1.54", "Si 1.62 1.18 1.72", "Si -1.18 -1.62 1.72", "Si -2.33 2.33 0.03", "Si 0.22 2.57 2.94", "Si -2.58 -0.23 2.94"], "next_state_found": {"method": "HSE06", "higher_by_eV": {"HSE06": 0.66}, "net_spin_μB": 0, "structure": "One C lies 0.98 Å from a 4-fold site of Si, with 3 Si at 1.79 to 1.81 Å. One P lies on a 4-fold site of Si, with 4 Si at 2.28 to 2.34 Å. Those two atoms are 3.26 Å apart. Of the host's other atoms, these have drawn apart: Si–Si from 2.36 to 3.21 Å."}}], "search": {"charges_tried": [-3, -2, -1, 0, 1, 2, 3], "r2SCAN_relaxations_in_the_small_cell": 451, "r2SCAN_relaxations_in_the_main_cell": 39, "HSE06_relaxations": 18}, "host_crystal": {"lattice": "relaxed in r²SCAN", "primitive_cell_Å": ["0.0000 2.7221 -2.7221", "-2.7221 -2.7221 0.0000", "0.0000 2.7221 2.7221"], "atoms_Å": ["Si -2.0415 0.6805 -2.0416", "Si -0.6805 2.0416 2.0416"], "static_permittivity_in_r2SCAN_xx_yy_zz": [11.7, 11.7, 11.7], "supercells": {"small": {"atoms": 64, "nearest_image_Å": 10.9}, "main": {"atoms": 216, "nearest_image_Å": 16.3, "matrix": [[-3, -6, -3], [-3, 0, 3], [-3, 0, -3]], "k_point": [0.23, -0.23, -0.25]}, "large": {"atoms": 512, "nearest_image_Å": 21.8}}}, "run_times": ["search of many r²SCAN relaxations, four at a time, in the small cell, 12 runs (64 to 65 atoms): 615 to 2,335 s each on 16 vCPUs (AMD EPYC, Intel Xeon).", "r²SCAN relaxation, in the main cell, 40 runs: 70 to 465 s each on 8 vCPUs (AMD EPYC).", "HSE06 band edges, in the primitive cell (2 atoms): 7 s on 32 vCPUs (AMD EPYC).", "r²SCAN band edges, in the primitive cell, 2 runs (2 atoms): 6 to 14 s each on 32 vCPUs (AMD EPYC).", "HSE06 relaxation, in the main cell, 19 runs: 7 to 19 s each on one H100.", "r²SCAN single point, in the main cell on 2×2×2 k-points, 22 runs: 87 to 679 s each on 16 vCPUs (AMD EPYC).", "r²SCAN single point, in the main cell, 9 runs: 58 to 324 s each on 8 vCPUs (AMD EPYC, Intel Xeon).", "r²SCAN relaxation, in the large cell: 113 s on 32 vCPUs (AMD EPYC).", "r²SCAN relaxation, in the large cell, 4 runs: 9 to 17 s each on one H100."]}